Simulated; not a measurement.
{"formula": "Gd2Sc2Ga2O", "space_group": "I4/mmm", "property": "electric field gradients and quadrupole couplings", "method": {"name": "r²SCAN", "program": "dft", "known_error": "In our tests on 74 crystals, none a known magnet or with a U, 83 quadrupole couplings lay typically 10% from the measured ones, but small ones can be far off, and in four salts with nearly degenerate d orbitals Fe's Mössbauer splittings were mostly 1.6 to 3 times too large."}, "notes": ["The gradients are for atoms at rest. Vzz is the tensor's principal value of largest size. A coupling is the size of eQVzz/h, for the isotope's tabulated quadrupole moment Q (Stone, IAEA, INDC(NDS)-0833, 2021).", "Spin–orbit coupling is left out, which can move the gradients at and beside Gd. In our tests it moved some heavy elements' by next to nothing, and Bi's in Bi₂Se₃ by over half.", "The gradient at Gd is less sure than the known error says: in our tests on three metals, Gd's was 0.4 to 1.6 times the measured one.", "The gradients are those of the magnetic state, whose order, uneven filling of the orbitals or slight distortion can give a site a gradient or an asymmetry that the structure's symmetry forbids. Where it makes a site's atoms differ, the largest is given. An NQR line leaves out the hyperfine field of that order, which would split it.", "The remaining notes are on the crystal's structure and ground state.", "r²SCAN can choose the wrong magnetic order in a metal."], "caution": "Some of these results are doubtful; see the notes after them.", "structure": {"cell": {"a": 4.31, "c": 15.491}, "sites": [["Gd", "4e", 0, 0, 0.1708], ["Sc", "4c", 0, 0.5, 0], ["Ga", "4e", 0, 0, 0.3725], ["O", "2a", 0, 0, 0]], "relaxed_in": "r²SCAN", "starting_structure": "a guess, made by putting other elements into another crystal's structure, and relaxing or resizing it with learned potentials"}, "values": {"sites": {"Gd": {"Vzz_1e21_V_per_m2": 6.24, "asymmetry": 0.0, "isotope": "155Gd", "quadrupole_coupling_size_MHz": 192, "highest_NQR_line_MHz": 95.8}, "Sc": {"Vzz_1e21_V_per_m2": -2.5, "asymmetry": 0.0, "isotope": "45Sc", "quadrupole_coupling_size_MHz": 13.3, "highest_NQR_line_MHz": 2.86}, "Ga": {"Vzz_1e21_V_per_m2": 0.9, "asymmetry": 0.0, "Vzz_axis": "along c (towards a neighbouring Gd)", "isotope": "69Ga", "quadrupole_coupling_size_MHz": 3.72, "highest_NQR_line_MHz": 1.86}, "O": {"Vzz_1e21_V_per_m2": 2.54, "asymmetry": 0.0, "isotope": "17O", "quadrupole_coupling_size_MHz": 1.57, "highest_NQR_line_MHz": 0.472}}}, "ground_state": {"method": "r²SCAN", "program": "dft", "energy_above_hull_meV_per_atom": 0, "magnetic_order": "antiferromagnetic", "kind_of_order_is_decided_in_this_method": false}, "notes_on_the_results": {"notes": ["At Ga, a coarser mesh of k-points changes the gradient by 8%.", "By Löwdin's projections, Ga's p orbital along the axis of Vzz holds 0.94 electrons, and the two across it 0.93 each on average. These counts move charge from anions to cations, so they compare only between sites with like neighbours, and to about 0.03 electron. In our tests an imbalance of under 0.2 electron followed the gradient poorly.", "At Gd, Sc and O, a coarser mesh of k-points may change the gradient by up to a quarter, or by 0.04 × 10²¹ V/m² where it is small.", "The remaining notes are on the crystal's structure and ground state.", "The magnetic order is undecided, since the lowest states are too close to rank with confidence."]}, "run_times": {"this_property": ["r²SCAN single point with electric field gradients, 2 runs (14 atoms, spin-polarised): 35 s (324 k-points) and 41 s (726 k-points) on 16 vCPUs (Intel Xeon).", "r²SCAN single point (14 atoms, 392 k-points, spin-polarised): 40 s on 16 vCPUs (Intel Xeon).", "Together these used 31 vCPU-minutes."]}}